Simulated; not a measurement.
{"formula": "CaSn2Sb2", "space_group": "Cmcm", "property": "band gap", "method": {"name": "HSE06, without phonons or spin–orbit coupling, but for the values that name the coupling", "program": "dft", "known_error": "In our tests HSE06 closed several narrow gaps, of up to 0.3 eV, and an optical one of 0.75 eV. A zero can also be false where the real crystal has a lower symmetry."}, "values": {"band_gap_eV": 0.0, "band_gap_with_spin_orbit_eV": 0.0}, "structure": {"cell": {"a": 4.411, "b": 28.065, "c": 4.534}, "sites": [["Ca", "4c", 0, 0.1625, 0.25], ["Sn", "4c", 0, 0.5517, 0.25], ["Sn", "4c", 0, 0.9482, 0.25], ["Sb", "4c", 0, 0.3693, 0.25], ["Sb", "4c", 0, 0.7508, 0.25]], "relaxed_in": "r²SCAN+rVV10", "starting_structure": "a calculated one from the Alexandria database"}, "ground_state": {"method": "r²SCAN+rVV10", "program": "dft", "energy_above_hull_meV_per_atom": 135, "band_gap_eV": 0.0, "band_gap_with_spin_orbit_eV": 0.0, "magnetic_order": "none"}, "notes_on_the_results": {"notes": ["When HSE06 is made self-consistent with spin–orbit coupling, there is still no gap.", "The remaining notes are on the crystal's structure and ground state.", "The crystal lies 135 meV per atom above another structure of this formula, one from Alexandria in space group R-3m."]}, "run_times": {"this_property": ["HSE06 single point with band energies (10 atoms, 72 k-points, bands at 9 k-points): 69 s on 16 vCPUs (Intel Xeon).", "r²SCAN+SOC single point with band energies (10 atoms, 120 k-points, with a search for the band edges over many further k-points): 21 s on 16 vCPUs (AMD EPYC).", "HSE06+SOC single point with band energies (10 atoms, 72 k-points, bands at 2 k-points): 7.0 min on 32 vCPUs (Intel Xeon).", "r²SCAN single point (10 atoms, 30 k-points): 15 s on 4 vCPUs (Intel Xeon).", "r²SCAN single point (10 atoms, 432 k-points): 16 s on 16 vCPUs (Intel Xeon).", "r²SCAN single point with band energies (10 atoms, 243 k-points, bands at 166 k-points): 25 s on 16 vCPUs (Intel Xeon).", "Together these used 4.3 vCPU-hours."]}}